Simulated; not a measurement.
{"formula": "Cs2HgSe2", "space_group": "Pbam", "property": "relaxed structure and ground state", "method": {"name": "vdW-DF-cx", "program": "VASP 6.6.1", "in_general": "The crystal is relaxed with density functional theory in VASP, a plane-wave PAW code, using vdW-DF-cx, a nonlocal van der Waals functional, with spin. DFT starts from a learned potential's guess (PET-MAD or PET-OMat) where that lies near the starting structure, and from the starting structure too where the guess goes far. A few collinear magnetic orders are tried wherever a moment survives, and the relaxation keeps the starting symmetry unless such an order lowers it. All this is at 0 K, for perfectly ordered crystals, without zero-point energy, spin–orbit coupling or a Hubbard U. VASP gives the energies, forces and stresses, and our own optimiser moves the atoms and the cell, with the stress corrected for the finite cutoff."}, "structure": {"cell": {"a": 8.21, "b": 10.253, "c": 4.724}, "sites": [["Cs", "4g", 0.1083, 0.3312, 0], ["Hg", "2b", 0, 0, 0.5], ["Se", "4h", 0.2256, 0.593, 0.5]], "relaxed_in": "vdW-DF-cx", "starting_structure": "a measured one from the Crystallography Open Database", "before_relaxation": {"space_group": "Pbam", "cell": {"a": 8.185, "b": 10.33, "c": 4.711}, "sites": [["Cs", "4g", 0.1078, 0.3331, 0], ["Hg", "2b", 0, 0, 0.5], ["Se", "4h", 0.2302, 0.5944, 0.5]]}}, "values": {"volume_Å3_per_atom": 39.76, "density_g_per_cm3": 5.21, "formation_energy_eV_per_atom": -0.906, "band_gap_eV": 1.9, "least_direct_gap_eV": 1.92, "magnetic_order": "none"}, "measured": ["Measured at 100 K: a = 8.185 Å, b = 10.330 Å and c = 4.711 Å (Donsbach and Dehnen, Inorganic Chemistry Frontiers, 2016; COD 4349600). The relaxed volume is 0.2% smaller. In the measured cell, the relaxed fractional coordinates put every atom within 0.04 Å of its measured place."], "notes_on_the_results": {"notes": ["Relaxed Cs₂HgSe₂: space group Pbam, 10 atoms in the primitive cell, 39.76 Å³ per atom, 5.21 g/cm³", "Neighbours: Cs has 6 Se (2 at 3.66 and 4 at 3.70 Å) [distorted CsSe₆ trigonal prism]. Hg has 2 Se at 2.45 Å (180° apart). Se has 1 Hg at 2.45 Å and 6 Cs (2 at 3.66 and 4 at 3.70 Å). The shortest Cs–Cs distance is 3.89 Å.", "Formation energy: −0.906 eV per atom, from bcc Cs (space group Im-3m), β-Hg (space group I4/mmm; vdW-DF-cx puts this form 13 meV per atom lower than α-Hg) and trigonal Se (space group P3_121).", "Magnetism: no moments survive from a start with parallel spins.", "Band gap (vdW-DF-cx): 1.90 eV, indirect, from a point near k = (0.35, 0, 0) to Γ. At their nearest, the two edges' k-points lie 0.27 Å⁻¹ apart. The least direct gap is 1.92 eV, at Γ. Here k is in the reciprocal axes of the conventional cell."]}, "run_times": {"this_calculation": ["VASP, vdW-DF-cx single point (10 atoms, 12 k-points, spin-polarised, light settings): 69 s on 16 vCPUs (Intel Xeon).", "The learned potential PET-OMat, finite-difference Hessian to precondition DFT's relaxation, 2 runs (10 atoms): 8 to 10 s each on 4 vCPUs (AMD EPYC).", "VASP, vdW-DF-cx relaxation, 2 runs (10 atoms): 3.2 min (60 k-points, 3 steps) and 5.9 min (12 k-points, 5 steps) on 16 vCPUs (AMD EPYC).", "VASP, vdW-DF-cx single point with band energies (10 atoms, 45 k-points, bands at 73 k-points): 2.4 min on 16 vCPUs (AMD EPYC).", "Together these used 3.4 vCPU-hours."]}}